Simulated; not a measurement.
{"formula": "RbLi2(IO3)3", "space_group": "P2_1/c", "property": "orbital make-up of the electronic states", "method": {"name": "r²SCAN, with Löwdin's projections of the states", "program": "our DFT code", "known_error": "In our tests on 61 crystals, our DFT code and VASP agreed within 0.05 eV on a centre and 1 point on a share nine times in ten, but another choice of orbitals often changes a share by 10 to 60% of itself, and typically moves a centre by 0.1 eV, or by 0.3 for an early metal's d and 0.7 for a metal's p."}, "notes": ["Our DFT code projects the states on free atoms' orbitals, made orthogonal by Löwdin's method, and our own script averages over energy, so counts and shares are approximate.", "A shell's centre is the mean energy of the middle 80% of its filled states, over all its element's atoms, and its marks are the means around their 10% and 90% points. Its count includes its share of the bonds, so a formally empty shell has one too.", "What a shell has below the lowest energy that is counted, as in the 2s bands of N, O and F, is left out, so its count can be short.", "Energies are from the valence-band top, and states are counted down to −12 eV, or −17 for Rb 4p. A shell may have gaps between its marks, so its centre is a mean and needn't be a level. Weight in a distant band can pull a mark far out, and the centre too.", "The shares of the highest filled and the lowest empty state are means over any states that are degenerate with them. Those within 0.3 eV can differ, since a flatter band nearby can outweigh that state.", "The rest of the states lies in shells that aren't named, such as most elements' outer s, or in no orbital, as between the atoms. Most metals' empty p shells aren't projected on, so their neighbours' counts and shares take in part of that weight.", "These states are calculated without spin–orbit coupling, which would split I 5p and Rb 4p.", "The remaining notes are on the crystal's structure and ground state.", "The gap in r²SCAN is typically 20 to 30% too narrow, by our tests."], "structure": {"cell": {"a": 8.342, "b": 11.11, "c": 11.289, "beta": 111.61}, "sites": [["Rb", "4e", 0.2099, 0.0433, 0.1604], ["Li", "4e", 0.1281, 0.2156, 0.8614], ["Li", "4e", 0.4843, 0.7113, 0.6501], ["I", "4e", 0.0887, 0.68, 0.9531], ["I", "4e", 0.2764, 0.5558, 0.3235], ["I", "4e", 0.4144, 0.1307, 0.5642], ["O", "4e", 0.0311, 0.7374, 0.3034], ["O", "4e", 0.0979, 0.2243, 0.5111], ["O", "4e", 0.1535, 0.5398, 0.1544], ["O", "4e", 0.1515, 0.0431, 0.8835], ["O", "4e", 0.2418, 0.7129, 0.5525], ["O", "4e", 0.3599, 0.2062, 0.4115], ["O", "4e", 0.3681, 0.58, 0.9123], ["O", "4e", 0.4563, 0.0413, 0.833], ["O", "4e", 0.4702, 0.2423, 0.1727]], "relaxed_in": "r²SCAN", "starting_structure": "a measured one from the Crystallography Open Database"}, "values": {"filled_shells": {"Rb 4p": {"electrons_per_atom": 6.0, "centre_eV": -8.09, "lower_mark_eV": -8.2, "upper_mark_eV": -8.0}, "I 5p": {"electrons_per_atom": 2.3, "centre_eV": -4.69, "lower_mark_eV": -6.6, "upper_mark_eV": -2.3}, "O 2p": {"electrons_per_atom": 5.0, "centre_eV": -1.91, "lower_mark_eV": -5.1, "upper_mark_eV": -0.4}}, "shares_within_0.3_eV_of_the_valence_band_top_percent": {"O 2p": 84, "I 5p": 6, "the rest": 10}, "shares_within_0.3_eV_of_the_conduction_band_bottom_percent": {"I 5p": 52, "O 2p": 30, "the rest": 18}, "shares_of_the_highest_filled_state_percent": {"O 2p": 82, "I 5p": 7, "the rest": 11}, "shares_of_the_lowest_empty_state_percent": {"I 5p": 52, "O 2p": 30, "the rest": 18}}, "ground_state": {"method": "r²SCAN", "program": "our DFT code", "energy_above_hull_meV_per_atom": 0, "magnetic_order": "none"}, "notes_on_the_results": {"notes": ["The highest energy at which Rb 4p holds most of the states is −8.01 eV, and the next band begins 2.25 eV above that."]}, "run_times": {"this_property": ["Our DFT code, r²SCAN single point with density of states (60 atoms, 36 k-points, 210-point k-mesh for the density of states): 3.1 min on 16 vCPUs (AMD EPYC)."]}}